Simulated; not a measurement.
{"fragment": "Al(CH3)2Cl", "formula": "AlC2H6Cl", "face": "Rh(100)", "about": "Part of a network of reactions for the thermal atomic layer deposition of Rh on itself. The slab was cut from the crystal at rev-vdW-DF2's lattice (a = 3.811 Å), and is 7.6 Å thick, with its lowest 60% of atoms held. In rev-vdW-DF2 its surface energy is 14% above that of the lowest face that was tried, (111). In rev-vdW-DF2's tests of this slab with Cl, CO and an adatom, a finer k-mesh than the energies' moved an energy of adsorption by up to 0.01 eV (0.6%), a wider cell (where the site was the same) by 0.007 eV (0.4%), and more held layers by 0.02 eV (1.1%), where the percentages are of those energies' mean size.", "method": "Plane-wave PAW DFT. rev-vdW-DF2 made the structures and vibrations, from starts that learned potentials proposed, and r²SCAN+rVV10, optB88-vdW and RPBE are single points on those structures. optB88-vdW is close kin to rev-vdW-DF2, so their agreement shows little, and RPBE has no dispersion, so it binds large fragments too weakly. A star marks what is adsorbed. Each fragment is alone in its cell on a clean face, where a film that grows is crowded and rough. Energies are electronic, with no zero-point energy unless they say so. The slab is Rh80, with its lowest 48 atoms held, in a cell of 1.16 nm² by 25 Å, with a dipole correction. Its k-mesh is 2×2 shifted for structures and 3×3 for energies, which are extrapolated from a Gaussian smearing of 0.2 eV. Each energy had a search for lower electronic states. rev-vdW-DF2's also tested for a magnet, and the other methods have spin only where it found one. Free molecules and solids were relaxed in rev-vdW-DF2 too, in cells and meshes of their own, and each method has one cutoff for them and the slab. Atoms count as bonded within 1.22 times the sum of their covalent radii plus 0.1 Å, and hollows of different stacking aren't told apart. Wavenumbers are with the slab held still, so by the reduced mass the stretch of a bond to one of its atoms is too low, by up to about half where that atom is much the lighter.", "search": "The learned potential PET-MAD relaxed 112 starts, which were made by bringing the free molecule down onto the face, and as that could put its centre on the slab, 48 more that were docked. It then tried 64 changes to the lowest. Another learned potential relaxed 144 more starts. DFT relaxed 4 of the proposed structures.", "known_errors": ["Against 9 binding energies of H, O and small molecules on Ru, Rh and Ir, derived from measurements, the mean absolute error was 0.33 eV (29% of the mean size) in rev-vdW-DF2, 0.49 (43%) in r²SCAN+rVV10, 0.33 (29%) in optB88-vdW and 0.29 (25%) in RPBE. In rev-vdW-DF2, all of them were too strong. RPBE's error is mostly that of NH₃ and two alkanes, which it binds too weakly or not at all. In rev-vdW-DF2, 7 differences between them of over 0.2 eV (0.61 on average) were 25% off, and 100% had the right sign. So rev-vdW-DF2 missed our pass mark (0.2 eV and 25%, with differences under 50% off and 85% right in sign). Trends between faces are barely tested. No measured case had a halogen, a precursor or a large ligand, or was on Mo or a compound.", "In all 26 whole reactions that were checked against tabulated enthalpies (of metal halides, carbonyls and RuO₄), all four methods put the way from the gaseous precursor to the film too far uphill, by a mean 1.6 to 1.9 eV a molecule (47% to 57% of the mean size). Their spread doesn't show this error, and how it's shared among the steps is unknown.", "A random 75 early fragments were searched again, about three times as hard and from another seed. In rev-vdW-DF2 that found a state over 0.1 eV lower (3% of a mean formation energy) in 6 of them, by at most 0.8 eV. The larger ones among them had had about 50 to 65 starts on PET-MAD, where later ones have 112."], "first_starts_that_became_something_else_on_PET-MAD": {"Al(CH3)* + CH3* + Cl*": 56, "Al(CH3)Cl* + CH3*": 48, "AlCl* + 2 CH3*": 3}, "adsorption_energy_eV": {"reaction": "Al(CH3)2Cl(g) → Al(CH3)2Cl*", "rev-vdW-DF2": -2.24, "r²SCAN+rVV10": -2.72, "optB88-vdW": -2.15, "RPBE": -0.81, "range": "1.91 eV, 96% of their mean size (0.57 eV without RPBE)", "signs": "agree"}, "formation_energy_eV": {"reaction": "Al(solid) + 2 CH4(g) + HCl(g) → Al(CH3)2Cl* + 1.5 H2(g)", "rev-vdW-DF2": -2.09, "r²SCAN+rVV10": -2.49, "optB88-vdW": -2.22, "RPBE": -0.56, "range": "1.93 eV, 105% of their mean size (0.40 eV without RPBE)", "signs": "agree"}, "desorption": {"about": "Whole, by detailed balance with an ideal gas, assuming that every collision sticks with no barrier, on 15 sites a nm². It may react sooner. The adsorbate's atoms vibrate harmonically on a rigid slab, with imaginary modes and those under 50 cm⁻¹ raised to that, which understates the entropy of what is loosely bound.", "°C": [200, 300, 400], "rev-vdW-DF2_zero_point_change_on_adsorbing_eV": -0.0, "free_energy_of_adsorption_at_10_Pa_eV": {"rev-vdW-DF2": [-0.86, -0.57, -0.3], "r²SCAN+rVV10": [-1.34, -1.06, -0.78], "optB88-vdW": [-0.77, -0.49, -0.21], "RPBE": [0.57, 0.85, 1.13]}, "log10_rate_constant_per_s": {"rev-vdW-DF2": [-5.2, -1.2, 1.6], "r²SCAN+rVV10": [-10.3, -5.4, -2.0], "optB88-vdW": [-4.3, -0.4, 2.3], "RPBE": [10.0, 11.4, 12.3], "range": [20.3, 16.8, 14.3], "range_without_RPBE": [6.0, 5.0, 4.3]}}, "in_rev-vdW-DF2": {"bonded": "Al to 4 Rh; C to 1 Rh (×2); Cl to 1 Rh", "bonds_to_the_slab_Å": {"Al1–Rh(s)": [2.43, 2.47, 2.57, 2.68], "C2–Rh(s)": [2.44], "C6–Rh(s)": [2.15], "Cl10–Rh(s)": [2.57]}, "own_bonds_Å": {"Al1–C2": 2.04, "Al1–C6": 2.35, "Al1–Cl10": 2.23}, "bader_charge_e": 0.61, "bader_charges_e": {"Al1": 2.18, "C2": -0.67, "C6": -0.33, "Cl10": -0.69}, "work_function_eV": {"clean": 5.37, "with_it": 4.87}, "d_band_centre_of_the_bonded_atoms_when_clean_eV": -1.69, "largest_move_of_a_slab_atom_Å": 0.17, "wavenumbers_cm-1": "53 74 89 105 131 140 175 191 200 224 254 381 419 496 553 636 662 711 1160 1215 1328 1347 1366 1403 2761 2810 2930 2947 2993 3022", "poses_and_their_eV_above_it_on_the_structures_mesh": [["Al to 4 Rh; C to 1 Rh (×2); Cl to 1 Rh", 0.0], ["Al to 4 Rh; C to 1 Rh (×2); Cl to 1 Rh", 0.16]], "structure_Å": "Al1 0.00 0.00 1.69; C2 -0.92 -1.59 2.57; H3 -1.49 -2.44 2.10; H4 -1.63 -1.13 3.28; H5 -0.09 -2.09 3.09; C6 -1.55 1.68 2.24; H7 -2.60 1.42 2.45; H8 -1.40 2.76 2.37; H9 -0.96 1.24 3.08; Cl10 1.77 0.97 2.65; Rh(s) -1.25 -1.47 0.15; Rh(s) -1.28 1.36 0.13; Rh(s) 1.50 -1.43 -0.01; Rh(s) 1.53 1.32 0.11"}, "doubts": ["Some of these results are doubtful; see the notes after them."], "notes_on_the_results": {"doubts": ["In DFT 2 of its 4 starts didn't stay whole, and the lowest of those became Al(CH3)* + CH3* + Cl*, so this minimum may be a high and short-lived one, whose energy is no guide to how strongly the face binds it."]}, "run_times": ["a search for a fragment's poses with the learned potential PET-MAD (90 atoms): 2,273 s on 16 vCPUs (Intel Xeon).", "relaxations with a learned potential, and not DFT (90 atoms): 38 s on one shared H100.", "rev-vdW-DF2 relaxation of a slab, 5 runs (80 to 90 atoms): 67 to 1,036 s each on 16 vCPUs (AMD EPYC, Intel Xeon).", "rev-vdW-DF2 single point on a slab, with a search for lower electronic states, 3 runs (80 to 90 atoms): 36 to 509 s each on 16 vCPUs (AMD EPYC).", "r²SCAN+rVV10 single point on a slab, with a search for lower electronic states, 2 runs (80 to 90 atoms): 157 to 230 s each on 16 vCPUs (AMD EPYC).", "optB88-vdW single point on a slab, with a search for lower electronic states, 2 runs (80 to 90 atoms): 129 to 148 s each on 16 vCPUs (Intel Xeon).", "RPBE single point on a slab, with a search for lower electronic states, 2 runs (80 to 90 atoms): 104 to 153 s each on 16 vCPUs (Intel Xeon).", "rev-vdW-DF2 force constants of an adsorbate by finite differences in the DFT code, 2 runs (90 atoms): 1,651 to 1,959 s each on 16 vCPUs (Intel Xeon)."]}